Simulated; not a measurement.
{"formula": "Sc2MgRh3", "space_group": "P4/mmm", "property": "optical response and colour of a metal", "method": {"name": "r²SCAN", "program": "dft", "known_error": "In our tests on 21 metals, its reflectance near 633 nm missed the measured one by 4 percentage points in the median, but by 19 to 28 in copper, TiN and AuAl₂, and in an earlier test by 38 in VN."}, "notes": ["The spectrum is that of independent particles, without local fields or spin–orbit coupling. The free electrons' damping isn't calculated, but taken as 0.1 eV. The transitions between bands are smeared by 0.1 eV, and their lifetimes, which would smooth peaks and dips, are left out.", "A reflectance is a flat surface's at normal incidence, and the colour is that of its mirror reflection in daylight. They and ε are means over polarisations. The film is free-standing and has that mean ε, and the sunlight is AM1.5G. The sphere is far smaller than the wavelength, and a value for a range is a mean over photon energy. The dip is the lowest clear local minimum from 390 to 750 nm, and its place is only rough.", "The lowest plasmon is taken as the first energy at which ε₁ rises through zero with an ε₂ under 2, or under 5 if that zero is sharp. The strongest peak of energy loss can lie far higher. Over 8 eV ε₁ often grazes zero, so the plasmon can be many eV wide, and another zero could have counted. Its energy hasn't been tested against measurement."], "structure": {"cell": {"a": 3.182, "c": 9.436}, "sites": [["Sc", "2g", 0, 0, 0.3268], ["Mg", "1a", 0, 0, 0], ["Rh", "1d", 0.5, 0.5, 0.5], ["Rh", "2h", 0.5, 0.5, 0.165]], "relaxed_in": "r²SCAN", "starting_structure": "a calculated one from the Open Quantum Materials Database"}, "values": {"unscreened_plasma_energy_of_free_electrons_eV": 4.97, "least_unscreened_plasma_energy_over_polarisations_eV": 4.69, "polarisation_of_plasmon_and_onset": "along c", "lowest_plasmon_eV": 9.63, "interband_onset_eV": null, "reflectance_percent": {"450 nm": 36, "550 nm": 50, "633 nm": 59, "650 nm": 60}, "permittivity_at_633_nm": {"ε1": -6.5, "ε2": 13}, "dip_in_reflectance": {"wavelength_nm": 410, "reflectance_percent": 32}, "interband_ε2": {"0.5 eV": 49, "0.75 eV": 46, "1 eV": 40, "1.25 eV": 29, "1.5 eV": 21, "2 eV": 12, "3 eV": 7.6, "5 eV": 13}, "plasmonic_quality_−ε1/ε2_at_633_nm": 0.52, "colour_CIELAB": {"L*": 76, "a*": 2, "b*": 15, "C*": 15}, "sunlight_absorbed_by_an_opaque_piece_percent": 40, "daylight_through_a_10_nm_film_percent": 38, "width_of_hyperbolic_range_eV": 0.0, "absorption_of_a_small_sphere_in_water_um2_per_um3": {"400 to 700 nm": 23, "700 to 1350 nm": 5.1}, "mean_interband_ε2_from_800_to_2500_nm": 37}, "ground_state": {"method": "r²SCAN", "program": "dft", "energy_above_hull_meV_per_atom": 13, "magnetic_order": "none"}, "notes_on_the_results": {"notes": ["The free electrons' plasma energy is 4.97 eV (4.7 across c and 5.5 along c). The plasmon is given for light polarised along c, where the crystal conducts best. That polarisation's ε₁ first rises through zero at 2.61 eV, but with an ε₂ of 8.3 that is too damped to count as a plasmon. The lowest zero that is sharp, or has little loss, is the plasmon at 9.63 eV.", "Up to 8 eV, the mean ε₂ of the transitions between bands has a local peak of 17 at 4.6 eV. For light polarised along c, the ε₂ of the transitions between bands is already over 1 at 0.3 eV, the lowest energy that is looked at, so no onset is given. A clear window, in which it stays under 1 just above the plasmon, is looked for only where the plasmon lies under 5 eV.", "At 633 nm, depending on the polarisation, it reflects 58% across c and 61% along c, a contrast of 2 points by the unrounded values.", "Between 0.5 and 5 eV, a small sphere of it in water absorbs with its most prominent peak at 2.68 eV, where its cross-section for each volume is 29 μm² per μm³ and ε is 0.20 + 8.3i for the polarisation that absorbs most. By 5 eV that cross-section has risen further, to 40. The sphere's plasmon needs ε₁ near −3.5 and a small ε₂.", "From 4.55 eV to 4.61 eV, ε₁ is negative for one polarisation and positive for another. But to count as hyperbolic it has to be larger in size than ε₂ in both, and no such range is 0.05 eV wide. Within that stretch it comes nearest at 4.58 eV, where ε is −0.69 + 17i across c and 0.95 + 17i along c.", "The remaining notes are on the crystal's structure and ground state.", "The crystal lies 13 meV per atom above another structure of this formula, one built by analogy with a form of Sc₂Rh₃Cd, in space group P-3m1."]}, "run_times": {"this_property": ["r²SCAN single point with independent-particle optics (6 atoms, 588 k-points, 147-point k-mesh for the optics, 97 bands, k·p interpolation between the k-points): 38 s on 4 vCPUs (AMD EPYC)."]}}